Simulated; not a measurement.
{"property": "XPS core-level shifts at a defect", "host": "rhombohedral LaAlO₃", "formula": "LaAlO3", "space_group": "R-3c", "defect": "Ca on a site of La next to F on a site of O", "symbol": "Ca_La–F_O(0)", "charge": 0, "series": ["Core-level shifts of Ca in rhombohedral LaAlO₃", "Core-level shifts of F in rhombohedral LaAlO₃", "Core-level shifts of the host's atoms around a guest on a site of La next to F on a site of O in rhombohedral LaAlO₃"], "method": "Every value is calculated by DFT, and not measured, in the plane-wave PAW program VASP 6.6.1. The cell has 160 sites, on a lattice from r²SCAN in our DFT code, with one mean-value k-point, a cutoff of 410 eV and the PAW files Al_GW, Ca_sv, F, La and O. The start is the lowest state of this charge in an earlier search of many sites, shapes and spins, in r²SCAN and HSE06. Its relaxation is in the meta-GGA r²SCAN, as a closed shell. That state's bonds, charges and core levels are used to choose at most three atoms, within 5.5 Å of the defect. On that structure, r²SCAN, the screened hybrid HSE06 and the GGA PBEsol give each one's binding energy as the difference of two total energies (ΔSCF), without and with a whole core hole. Its electron leaves the cell, the valence electrons relax, and the atoms and the other core electrons are held. The hole has no spin, and there is no spin–orbit coupling. Such an energy holds a constant of the PAW file, so only its shift is given, from a reference in the same supercell. Our own code aligns each cell with the perfect one by its far atoms' core levels, and takes out the potential of a charged defect's images, as Kumagai and Oba's point charges (Phys. Rev. B 89, 195205) in the crystal's calculated static permittivity. Bader charges are from critic2, with the smooth valence density summed in the whole density's basins, so they can differ from all-electron ones. The warm-ups start from neutral atoms' density, which in a charged cell draws a harmless warning from VASP's mixer (BRMIX).", "definitions": "A positive shift is to a higher binding energy. It's that between two peaks of one sample, with one Fermi level, in the limit of few defects. A defect that moves the Fermi level also moves all the peaks together, which isn't counted. A charged defect's own potential is counted, with no screening by free carriers or by a nearby defect of the other sign. The initial-state part is from the Kohn–Sham core level in the ground state, and the screening part is the rest, which is negative where the electrons screen the hole better than at the reference. The final state is the one that an SCF with a closed shell reached, and there are no satellites, widths or intensities. Few atoms lie beside a dilute defect, so a shift doesn't show that its peak could be seen. A small v is a vacancy.", "lab_check": "This method missed its lab check, whose mark was a mean miss of 25%. On 36 shifts of a host's atom with one or two known bonds changed, r²SCAN's mean miss was 0.63 eV, or 56% of the measured shifts' mean size (59% in HSE06 and 52% in PBEsol). Of the 34 that were measured at 0.3 eV or more, it gave 33 the right sign and 1 almost no shift, but it gave the smaller shift of Si–H in silicon the wrong sign. All are lines of O, C, Si, Ge or As, so no metal's line was checked, and none was measured at a lone defect in a bulk crystal. They are of the same bond at a surface, at an interface or in a film, where its strain, screening and charge differ. Our shift was too large in 13 of the 14 where our defect was charged (mostly O–H), and too small in 15 of the 22 where it was neutral. On 6 shifts between two forms of a guest, mostly in heavily doped or implanted samples, r²SCAN's mean miss was 2.55 eV (89%), with every sign right. Most of that miss is from two shifts in SiO₂ between forms of opposite charge, which it made about 2.5 times too large.", "known_error": "In our tests in r²SCAN, a cell about twice as large moved 35 shifts at 16 charged defects by a mean 0.02 eV (1.5% of their mean size) and at most 0.08, and 12 shifts at 6 neutral ones by a mean 0.04 eV (6%) and at most 0.15, at a deep defect in silicon. A cutoff of 600 eV with harder PAW files for the light elements moved 20 shifts by a mean 0.01 eV (0.7%). Like atoms' core levels in the perfect cells differ by up to 0.04 eV, and mostly by under 0.01, so a shift of under 0.1 eV means little. Searching 61 defects again, with three times the random moves, found a lower state at 7 of their 183 stable charges (4%).", "notes": ["A list of an atom's neighbours stops at twelve or fourteen, and may skip mere contacts, so more atoms can lie within its range of lengths."], "lines": [{"line": "Ca 2p", "atom": "Ca1", "which": "the defect's own Ca", "neighbours_in_r²SCAN": "1 F at 2.51 Å, 11 O at 2.52 to 2.87 Å and 2 Al at 3.15 Å", "Bader_charge_in_r²SCAN_e": 1.62, "against": "the line of Ca_La(-1) in the same crystal", "shift_eV": {"r²SCAN": 0.27, "HSE06": 0.28, "PBEsol": 0.26}, "agreement_between_methods": "The three methods agree on the sign. They span 0.02 eV, or 7% of their mean size.", "parts_in_r²SCAN_eV": {"initial_state": 0.24, "screening": 0.03}, "alignment_and_images_included_in_r²SCAN_eV": 0.12, "reference_sites_in_r²SCAN": [{"neighbours": "12 O at 2.50 to 2.88 Å", "Bader_charge_e": 1.62}]}, {"line": "F 1s", "atom": "F2", "which": "the defect's own F", "neighbours_in_r²SCAN": "2 Al at 2.01 to 2.02 Å, 1 Ca at 2.51 Å and 3 La at 2.75 to 3.02 Å", "Bader_charge_in_r²SCAN_e": -0.92, "against": "the line of F_O(+1) in the same crystal", "shift_eV": {"r²SCAN": -0.27, "HSE06": -0.29, "PBEsol": -0.27}, "agreement_between_methods": "The three methods agree on the sign. They span 0.02 eV, or 7% of their mean size.", "parts_in_r²SCAN_eV": {"initial_state": -0.33, "screening": 0.06}, "alignment_and_images_included_in_r²SCAN_eV": -0.24, "reference_sites_in_r²SCAN": [{"neighbours": "2 Al at 2.02 Å and 4 La at 2.60 to 2.90 Å", "Bader_charge_e": -0.91}]}, {"line": "O 1s", "atom": "O5", "which": "the O whose bonds the defect changes most, or one of several such, which is on or near a site of its own, 2.5 Å from the nearest part of the defect", "neighbours_in_r²SCAN": "2 Al at 1.88 to 1.89 Å, 1 Ca at 2.52 Å and 3 La at 2.56 to 2.78 Å", "Bader_charge_in_r²SCAN_e": -1.57, "against": "the line of O in the perfect crystal", "shift_eV": {"r²SCAN": -0.07, "HSE06": -0.08, "PBEsol": -0.07}, "agreement_between_methods": "The three methods agree that it's within 0.1 eV of zero. They span 0.01 eV.", "parts_in_r²SCAN_eV": {"initial_state": -0.14, "screening": 0.07}, "alignment_and_images_included_in_r²SCAN_eV": -0.13, "reference_sites_in_r²SCAN": [{"neighbours": "2 Al at 1.90 Å and 4 La at 2.52 to 2.85 Å", "Bader_charge_e": -1.55}]}], "structure_in_r²SCAN": {"shape": "One Ca lies on a 12-fold site of La, with 1 F at 2.51 Å and 11 O at 2.52 to 2.87 Å. One F lies 0.34 Å from a 6-fold site of O, with 2 Al at 2.01 to 2.02 Å, 1 Ca at 2.51 Å and 1 La at 2.75 Å. Those two atoms are 2.51 Å apart.", "largest_force_eV_per_Å": 0.03, "triplet_above_the_closed_shell_at_this_structure_and_k_point_eV": 4.58, "nearest_and_most_shifted_atoms": {"columns": "atom, x, y and z (Å from the defect's middle), Bader charge (e), and initial-state shift (eV; Al 2p, Ca 2p, F 1s and O 1s) from its own site in the perfect crystal, or for one of the defect's own atoms from its reference", "rows": ["Ca1 0.000 0.727 -1.025 +1.62 +0.24", "F2 0.000 -0.726 1.025 -0.92 -0.33", "Al3 -0.001 0.733 2.412 +2.52 +0.24", "Al4 -0.001 -2.532 0.113 +2.52 +0.24", "O5 -1.340 2.856 -0.995 -1.57 -0.14", "O6 1.340 -0.017 -3.021 -1.57 -0.14", "O7 -1.346 -0.012 -3.023 -1.57 -0.14", "O8 1.345 2.863 -0.999 -1.57 -0.14", "O9 -1.337 -1.812 -0.982 -1.56 -0.04", "O10 1.340 -1.816 -0.978 -1.56 -0.04", "O11 1.335 1.531 1.372 -1.56 -0.04", "O12 -1.343 1.527 1.376 -1.56 -0.04", "O13 1.323 -0.277 3.308 -1.56 +0.08", "O14 -1.320 -0.281 3.311 -1.56 +0.08", "O15 -1.324 -3.039 1.362 -1.56 +0.08", "O16 1.319 -3.043 1.364 -1.56 +0.08", "O17 -0.002 2.086 3.653 -1.56 +0.12", "O18 -0.002 -4.155 -0.745 -1.56 +0.12"]}, "references": {"Ca_La(-1)": "One Ca lies on a 12-fold site of La, with 12 O at 2.50 to 2.88 Å.", "F_O(+1)": "One F lies on a 6-fold site of O, with 2 Al at 2.02 Å and 2 La at 2.60 to 2.73 Å."}, "primitive_cell_Å": ["-2.6844 1.5498 4.3704", "-2.6844 -1.5498 -4.3704", "0.0000 -3.0997 4.3704"], "supercell_matrix": [[-1, 1, -1], [-1, 1, 3], [3, 1, -1]], "nearest_image_Å": 13.1}, "run_times": ["r²SCAN relaxation in VASP, with core levels and a triplet's single point, 3 runs (160 atoms): 1,099 to 1,929 s each on 16 vCPUs (AMD EPYC).", "r²SCAN relaxation of the perfect cell in VASP, with core levels (160 atoms): 335 s on 16 vCPUs (Intel Xeon).", "r²SCAN single point in VASP, and its Bader charges in critic2, 4 runs (160 atoms): 338 to 818 s each on 16 vCPUs (AMD EPYC, Intel Xeon).", "r²SCAN single points without a core hole and with each, in VASP, from a semilocal warm-up, 4 runs (160 atoms): 681 to 2,298 s each on 16 vCPUs (AMD EPYC, Intel Xeon).", "HSE06 single point without a core hole, in VASP, from a semilocal warm-up, 4 runs (160 atoms): 1,939 to 2,373 s each on 16 vCPUs (AMD EPYC, Intel Xeon).", "HSE06 single point with a core hole, in VASP, from a semilocal warm-up, 6 runs (160 atoms): 1,308 to 3,322 s each on 16 vCPUs (AMD EPYC, Intel Xeon).", "PBEsol single points without a core hole and with each, in VASP, from a semilocal warm-up, 4 runs (160 atoms): 307 to 1,508 s each on 16 vCPUs (AMD EPYC).", "PBEsol single point without a core hole, in VASP, from a semilocal warm-up (160 atoms): 353 s on 16 vCPUs (AMD EPYC)."]}